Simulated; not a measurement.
{"formula": "YCo3B2", "space_group": "P6/mmm", "property": "magnetocrystalline anisotropy and orbital moments", "method": {"name": "r²SCAN with spin–orbit coupling, in the projected form, by second variation, summed by tetrahedra, without the spins' canting", "program": "dft", "known_error": "On 20 ferromagnetic metals in our tests, given their measured structures and orders, it had the measured easy direction for 16 and the anisotropy constant within a factor of two for 10, but another order can reverse its sign. r²SCAN has no unique form for spins that can tilt. On 60 random magnets with small cells, in the DFT code but with smearing, older PAW data and coarser k-meshes, the spin–orbit part in its multicollinear form, which we trust less, differed from the projected form's by a median of 21%, and had the other sign for 6."}, "notes": ["The anisotropy is for 0 K, and includes the dipolar energy. We haven't tested the orbital moments against measurements.", "The remaining notes are on the crystal's structure and ground state.", "r²SCAN puts the magnetic metals Cr, Fe and Co too low in energy beside many of their compounds, so one that has been made can seem unstable, most of all where that element is among its competing phases.", "r²SCAN can give a metal moments that are too large, or that the real one lacks, and can choose the wrong order."], "values": {"anisotropy_constant_MJ_per_m3": 0.14, "anisotropy_energy_meV_per_magnetic_atom": 0.019, "easy_axis": "c", "hard_axis": "a", "direction_is_clear_of_the_k_point_error": true, "orbital_moments_μB": {"spins along c": {"Y": -0.001, "Co": 0.021}, "spins along [120]": {"Y": -0.002, "Co": 0.025}}}, "structure": {"cell": {"a": 5.032, "c": 2.942}, "sites": [["Y", "1a", 0, 0, 0], ["Co", "3g", 0.5, 0, 0.5], ["B", "2c", "1/3", "2/3", 0]], "relaxed_in": "r²SCAN", "starting_structure": "a measured one from the Crystallography Open Database"}, "ground_state": {"method": "r²SCAN", "program": "dft", "energy_above_hull_meV_per_atom": 34, "magnetic_order": "antiferromagnetic", "kind_of_order_is_decided_in_this_method": false}, "notes_on_the_results": {"notes": ["In the calculated order, spins are opposed in 2/3 of the Co–Co pairs at 2.52 Å and in none at 2.94 Å. The real crystal's pattern can be another.", "Spin–orbit coupling is added to the collinear state by second variation. In r²SCAN the spin moments within atomic spheres are Co ±0.64 and ±0.59 μB.", "The easiest direction is c. Spins along [120] cost 0.0193 meV per magnetic atom more, and along a, the hardest, 0.0252. The barrier between the first two is K = 0.144 MJ/m³, to within about 0.007 from the k-points and how they are summed. The order has less symmetry than the crystal, and this is for the domain whose spins are reversed by the shortest step along [110] and kept by that along a.", "In meV per magnetic atom, the energy along [120] less that along c is made of +0.0185 from spin–orbit coupling in second variation with smearing, −0.0008 from removing the smearing and +0.0015 from the dipolar fields between the atoms (without a sample's shape). Half the change in each element's spin–orbit energy is Y +0.0010, Co +0.0174, B −0.0001. That splits what two elements cause together equally between them, and would add up to the first part if second order were exact.", "Orbital moments are means over a site's atoms, projected on orthogonalised (Löwdin) atomic orbitals, in second variation, and positive where parallel to the atom's spin.", "The dipolar part is summed over the spin density of the run without spin–orbit coupling. It leaves out each atom's field on itself, taking an atom to be all the points that lie nearest to it.", "In its projected form, r²SCAN sees the spin density only along the direction that is being tested, so a tilt of the spins away from that direction has no exchange field. Symmetry lets the spins cant when they lie along some of these directions. The projected form leaves out the energy of that canting, which can exceed the whole anisotropy, and reverse its sign.", "The finest k-mesh has 3,328 points. The directions' energies are summed on it by tetrahedra, which have no smearing but converge more slowly with the k-mesh. The density, the spin and orbital moments and the elements' shares have a Gaussian smearing of 0.1 eV. The PAW data and the cutoff, of 561 eV, are the defaults of the DFT code."]}, "run_times": {"this_property": ["r²SCAN single point (12 atoms, 416 k-points, spin-polarised): 35 s on 4 vCPUs (Intel Xeon).", "NumPy and SciPy, dipolar sum over the spin density: 4 s on 4 vCPUs (Intel Xeon).", "r²SCAN single point with force-theorem magnetic anisotropy, continued from the converged state (12 atoms, 416 k-points, 3,328-point k-mesh for the non-self-consistent bands, spin-polarised): 10 min on 4 vCPUs (Intel Xeon).", "Together these used 43 vCPU-minutes."]}}